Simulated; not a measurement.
{"formula": "K2NaGaP2", "space_group": "Ibam", "property": "Seebeck coefficient against doping and temperature", "of": {"carriers": "holes"}, "method": {"name": "Boltzmann equation at a constant relaxation time, on r²SCAN's bands with spin–orbit coupling and without rVV10", "program": "The DFT code and BoltzTraP2 26.3.1", "known_error": "In our only tests with gaps over 1 eV in r²SCAN, on three oxides and TiCoSb, whose gaps reach 2.2 eV, it fell short of all 14 measured coefficients, typically by a third."}, "notes": ["BoltzTraP2 interpolated the bands from 330 k-points that symmetry leaves distinct, and misses further points near the edges by about 2 meV.", "Each mass is that of one parabolic band with as many holes and the same conductivity or Seebeck coefficient.", "The values without an axis are for grains of all orientations side by side.", "While one sign of carrier conducts, the coefficient depends on how the relaxation time changes with energy, and not on its length. The second set of values has scattering in proportion to the density of states, which in doped crystals missed measurements by more, nearly always falling short, and sometimes had the wrong sign.", "Doping only moves the Fermi level in the static crystal's bands, which is crude at 10²¹ per cm³. Phonon drag and polarons are left out, and whether the crystal can be so doped or so heated isn't calculated.", "The remaining notes are on the crystal's structure and ground state.", "The gap in r²SCAN+rVV10 is typically 20 to 30% too narrow, by our tests."], "caution": "Some of these results are doubtful; see the notes after them.", "structure": {"cell": {"a": 6.54, "b": 14.387, "c": 6.35}, "sites": [["K", "8j", 0.2407, 0.1741, 0], ["Na", "4a", 0, 0, 0.25], ["Ga", "4b", 0.5, 0, 0.25], ["P", "8j", 0.2, 0.4075, 0]], "relaxed_in": "r²SCAN+rVV10", "starting_structure": "a measured one from the Crystallography Open Database"}, "values": {"net_doping_per_cm3": [1e+18, 1e+19, 1e+20, 1e+21], "seebeck_coefficient_microvolt_per_K": {"300 K": [698, 499, 302, 113], "600 K": [767, 569, 371, 177], "900 K": [808, 610, 412, 216]}, "seebeck_coefficient_with_scattering_by_density_of_states_microvolt_per_K": {"300 K": [645, 447, 255, 80], "600 K": [732, 534, 336, 148], "900 K": [786, 589, 391, 201]}, "seebeck_coefficient_by_axis_microvolt_per_K": {"a": {"300 K": [685, 487, 290, 103], "600 K": [754, 556, 358, 164], "900 K": [794, 596, 398, 202]}, "b": {"300 K": [738, 540, 342, 149], "600 K": [799, 600, 402, 204], "900 K": [829, 631, 432, 234]}, "c": {"300 K": [714, 516, 317, 123], "600 K": [780, 582, 384, 190], "900 K": [821, 623, 425, 229]}}, "conductivity_over_relaxation_time_1e18_per_ohm_m_s": {"300 K": [0.015, 0.15, 1.5, 12], "600 K": [0.01, 0.1, 1.0, 9.0], "900 K": [0.008, 0.08, 0.8, 7.4]}, "conductivity_over_relaxation_time_by_axis_1e18_per_ohm_m_s": {"a": {"300 K": [0.027, 0.27, 2.6, 20], "600 K": [0.017, 0.17, 1.6, 14], "900 K": [0.012, 0.12, 1.2, 11]}, "b": {"300 K": [0.002, 0.02, 0.2, 2.1], "600 K": [0.0018, 0.018, 0.18, 1.8], "900 K": [0.0016, 0.016, 0.16, 1.5]}, "c": {"300 K": [0.016, 0.16, 1.6, 15], "600 K": [0.012, 0.12, 1.2, 11], "900 K": [0.01, 0.1, 1.0, 9.7]}}, "undoped_seebeck_coefficient_microvolt_per_K": {"900 K": -631}, "undoped_seebeck_coefficient_with_scattering_by_density_of_states_microvolt_per_K": {"900 K": -961}, "undoped_seebeck_coefficient_by_axis_microvolt_per_K": {"a": {"900 K": -234}, "b": {"900 K": -913}, "c": {"900 K": -764}}, "undoped_conductivity_over_relaxation_time_1e18_per_ohm_m_s": {"900 K": 0.00018}, "undoped_conductivity_over_relaxation_time_by_axis_1e18_per_ohm_m_s": {"a": {"900 K": 0.00016}, "b": {"900 K": 8.8e-05}, "c": {"900 K": 0.0003}}, "undoped_carriers_of_each_sign_per_cm3": {"900 K": 5200000000000000.0}, "fermi_level_below_the_valence_band_top_eV": {"300 K": [-0.15, -0.09, -0.03, 0.05], "600 K": [-0.36, -0.24, -0.12, 0.01], "900 K": [-0.59, -0.41, -0.23, -0.04]}, "conductivity_mass_in_electron_masses": {"300 K": [1.9, 1.9, 1.9, 2.3], "600 K": [2.7, 2.7, 2.8, 3.1], "900 K": [3.5, 3.5, 3.5, 3.8]}, "seebeck_mass_in_electron_masses": {"300 K": [4.9, 4.9, 4.8, 4.2], "600 K": [4.2, 4.2, 4.1, 3.9], "900 K": [3.8, 3.8, 3.8, 3.7]}, "highest_power_factor_over_relaxation_time_1e10_W_per_m_K2_s": {"300 K": 19, "600 K": 28, "900 K": 34}, "doping_at_that_power_factor_per_cm3": {"300 K": 4e+20, "600 K": 9e+20, "900 K": 1e+21}, "seebeck_coefficient_at_that_power_factor_microvolt_per_K": {"300 K": 178, "600 K": 183, "900 K": 216}, "gap_of_these_bands_eV": 1.85}, "ground_state": {"method": "r²SCAN+rVV10", "program": "dft", "energy_above_hull_meV_per_atom": 0, "magnetic_order": "none"}, "notes_on_the_results": {"notes": ["The bands have a gap of 1.85 eV, against a gap of 1.85 eV without spin–orbit coupling.", "Within 0.3 eV of their top, the valence bands have maxima at Γ (one valley), at a point near k = (0.33, 0, 0) (2 valleys, 0.01 eV lower), at a point near k = (0.01, 0, 0.35) (2 valleys, 0.04 eV lower), at a point near k = (0, 0.01, 0.26) (2 valleys, 0.11 eV lower) and further off at other points. Here k is in the reciprocal axes of the conventional cell. Valleys with a barrier of under 15 meV between them count as one.", "The undoped values hang on the gap, and the coefficient above all on the assumption that electrons and holes have the same relaxation time. At 900 K they hold only for a perfect crystal, since a real one's defects can outnumber so few carriers. At 900 K the coefficient can be tens of μV/K off, since the sums count no state over 18 kT from the Fermi level. At 300 and 600 K the gap is too wide for the sums to give them.", "The highest power factor is sought among the dopings of 10¹⁷ to 10²¹ per cm³ that give the coefficient the carriers' own sign, and leave the Fermi level within 0.5 eV of the gap. At 900 K it is still rising at one of those limits."]}, "run_times": {"this_property": ["r²SCAN single point, 2 runs (12 atoms): 8 s (32 k-points) and 14 s (128 k-points) on 4 vCPUs (AMD EPYC).", "r²SCAN single point with band energies (12 atoms, 32 k-points, bands at 61 k-points): 8 s on 16 vCPUs (AMD EPYC).", "r²SCAN single point with band energies, 2 runs (12 atoms, 32 k-points): 12 s (bands at 20 k-points) and 17 s (bands at 47 k-points) on 4 vCPUs (AMD EPYC).", "r²SCAN+SOC single point with band energies, 3 runs (12 atoms, 32 k-points): from 13 s (bands at 30 k-points) to 39 s (bands at 169 k-points) on 16 vCPUs (AMD EPYC), summing to 90 s.", "BoltzTraP2, band interpolation and Boltzmann transport (12 atoms, 10 bands, 330 irreducible k-points): 5 s on 4 vCPUs (AMD EPYC).", "BoltzTraP2, band interpolation and search for valleys (12 atoms, 10 bands, 330 irreducible k-points): 4 s on 4 vCPUs (AMD EPYC).", "Together these used 30 vCPU-minutes."]}}